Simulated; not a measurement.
{"formula": "CuRh(SO4)2", "space_group": "C2/m", "property": "plasma frequency and Fermi velocity", "method": {"name": "r²SCAN", "program": "The DFT code and BoltzTraP2 26.3.1", "known_error": "In our tests on 28 metals, its plasma frequencies missed the measured ones by 13% in the median and were mostly too high, most of all in the magnets Fe and FeSn, at 1.7 and 2.6 times the measured."}, "notes": ["The sums over the Fermi surface are at 300 K, without spin–orbit coupling. The plasma frequency is Drude's, unscreened. All electrons are taken to have one mean free path λ, which isn't calculated. Correlations that make electrons heavier are left out.", "These are the figures of the magnetic order that is given, and can change much with that order.", "The remaining notes are on the crystal's structure and ground state.", "r²SCAN binds monovalent Cu in oxides too weakly against divalent Cu and the metal, by about 0.1 eV for each Cu atom in our test against measurement. So it makes Cu₂O unstable against CuO and Cu, though the real one is stable.", "Without a U, r²SCAN can turn an insulating oxide or halide with moments into a metal.", "r²SCAN can give a metal moments that are too large, or that the real one lacks, and can choose the wrong order."], "caution": "Some of these results are doubtful; see the notes after them.", "values": {"plasma_frequency_eV": 0.6, "rms_fermi_velocity_1e5_m_per_s": 1.62, "resistivity_times_mean_free_path_1e-16_ohm_m2": 252, "lowest_plasma_frequency_eV": 0.22, "highest_plasma_frequency_eV": 0.82, "resistivity_times_mean_free_path_along_best_axis_1e-16_ohm_m2": 135, "resistivity_times_mean_free_path_along_worst_axis_1e-16_ohm_m2": null, "spin_polarisation_of_current_percent": 100}, "structure": {"cell": {"a": 7.917, "b": 5.244, "c": 6.67, "beta": 92.64}, "sites": [["Cu", "2a", 0, 0, 0], ["Rh", "2c", 0, 0, 0.5], ["S", "4i", 0.3461, 0, 0.2664], ["O", "4i", 0.241, 0, 0.0817], ["O", "4i", 0.2524, 0, 0.4526], ["O", "8j", 0.0417, 0.268, 0.7323]], "relaxed_in": "r²SCAN", "starting_structure": "a calculated one, made by putting other elements into a structure from the Materials Project or the Crystallography Open Database and relaxing it with the learned potential PET-OMat"}, "ground_state": {"method": "r²SCAN", "program": "dft", "energy_above_hull_meV_per_atom": 40, "magnetic_order": "ferrimagnetic", "kind_of_order_is_decided_in_this_method": false}, "notes_on_the_results": {"notes": ["The plasma frequency is 0.82 eV along [101], 0.58 along b and 0.22 at 9° from [10−1], with a root mean square of 0.60.", "The resistivity times λ is 135 × 10⁻¹⁶ Ω m² at 2° from [101], 274 along b and 1200 at 8° from [10−1], with a harmonic mean of 252. A product of over 999 isn't given as a value, since it is only rough, and the k-mesh's noise can make it far too low.", "The mean plasma frequency is 0.00 eV for the spin of the positive moments and 0.60 eV for the spin of the negative moments, which add in squares. In these sums the two spins have 0.00 and 0.06 states per eV and atom. With one relaxation time, the current's spin polarisation is 100%, in favour of the spin of the negative moments.", "A check of the slopes at some points suggests that the interpolation makes the plasma frequency about 4% too low.", "In this method it has few carriers, whose number rests on a slight overlap of the bands, so these figures are only rough."]}, "run_times": {"this_property": ["r²SCAN single point with band energies, 18 runs (12 atoms, 756 k-points, spin-polarised): from 27 s (bands at 163 k-points) to 1.9 min (bands at 1,032 k-points) on 16 vCPUs, summing to 18 min.", "BoltzTraP2, band interpolation and Boltzmann transport, 4 runs (12 atoms, 3 bands): from 3 s (163 irreducible k-points) to 58 s (3,038 irreducible k-points) on 4 vCPUs (AMD EPYC), summing to 70 s.", "BoltzTraP2, band interpolation and Boltzmann transport (12 atoms, 3 bands, 8,258 irreducible k-points): 3.1 min on 32 vCPUs (AMD EPYC).", "Together these used 6.7 vCPU-hours."]}}